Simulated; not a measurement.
{"formula": "Cr3Ir", "space_group": "Pm-3n", "property": "the elastic constants, and the bulk, shear and Young's moduli, in a hybrid", "method": {"name": "small strains in a hybrid, starting from the crystal as relaxed in HSEsol", "program": "dft", "run_in": "HSEsol", "in_general": "The crystal is strained slightly along each independent direction, in the hybrid that relaxed it and its own magnetic order. Each cell's atoms are relaxed on a coarse k-mesh, and r²SCAN's change of stress on a fine one corrects for that, except in a magnetic or correlated insulator, or where a strain nearly closes r²SCAN's gap. The moduli are Hill's means at 0 K. The DFT code relaxes the crystal and each strained cell's atoms, and gives the stresses. Our own scripts combine them and fit the constants.", "caveats": ["Those differ slightly, which adds to the error of any difference between the runs, and can by itself fail a check."]}, "caution": "Some of these results are doubtful; see the notes after them.", "values": {"bulk_modulus_in_GPa": null, "shear_modulus_in_GPa": null, "Young's_modulus_in_GPa": null}, "structure": {"cell": {"a": 4.788}, "sites": [["Cr", "6c", 0.25, 0, 0.5], ["Ir", "2a", 0, 0, 0]], "relaxed_in": "HSEsol", "starting_structure": "a measured one from the Crystallography Open Database"}, "notes_on_the_results": {"notes": ["There are no reliable elastic constants in HSEsol. A strained cell lies 1.4 meV per atom lower than it would if its stress were linear in the strain, so the stresses give no reliable elastic constants. That can happen where a strain lets an open shell's orbitals or spins settle into another state, or where the crystal is near an instability.", "A linear fit to the stresses all the same gives, in GPa, C₁₁ = 252, C₁₂ = 62.1, C₄₄ = 67.1 (atoms relaxed under strains of about 2%, averaged over magnetic domains). Hill's mean of those gives a bulk modulus of 125 GPa and a shear modulus of 77.1 GPa. These numbers may be far off, and don't count as results."]}, "run_times": {"this_calculation": ["r²SCAN relaxation in a fixed cell for the elastic constants, 5 runs (8 atoms, 14×14×14 k-mesh, spin-polarised): from 2.4 min (3 steps) to 17 min (4 steps) on 16 vCPUs, summing to 44 min.", "HSEsol relaxation in a fixed cell for the elastic constants, 5 runs (8 atoms, 54 k-points, spin-polarised): from 34 s (1 step) to 7.6 min (6 steps) on 16 vCPUs, summing to 19 min.", "r²SCAN single point for the elastic constants, 9 runs (8 atoms, spin-polarised): from 7 s (54 k-points) to 22 s (108 k-points) on 4 vCPUs, summing to 1.8 min.", "r²SCAN single point for the elastic constants, 5 runs (8 atoms, 14×14×14 k-mesh, spin-polarised): 2.0 to 3.3 min each on 16 vCPUs, summing to 14 min.", "HSEsol single point for the elastic constants, 4 runs (8 atoms, 108 k-points, spin-polarised): 1.8 to 5.9 min each on 16 vCPUs, summing to 12 min.", "Together these used 24 vCPU-hours."]}}